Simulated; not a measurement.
{"formula": "Ce2PuN4", "space_group": "Pbam", "property": "magnetic ordering temperature, exchange couplings and magnons", "method": {"name": "r²SCAN fit to collinear orders' energies, with a classical Monte Carlo", "program": "The DFT code and UppASD 6.0.2", "known_error": "Our tests had too few crystals with such spins to give its error."}, "notes": ["The couplings are from the energies of collinear orders, with the relaxed crystal held. 13 runs were made, in cells of up to 28 atoms. The k-meshes have 48 to 120 points.", "The Curie–Weiss temperature is much rougher than an ordering temperature, and can have the wrong sign where couplings compete.", "With the same couplings, quantum spins S would have mean-field and Curie–Weiss temperatures (S + 1)/S times as large as these classical ones.", "The remaining notes are on the crystal's structure and ground state.", "r²SCAN leaves the 4f electron of trivalent Ce at the Fermi level, which can make an insulator a metal. A partly filled 4f shell has several states in r²SCAN, and a calculation can end in one that is up to 0.1 eV per atom above the lowest.", "A partly filled 5f shell has several states in r²SCAN, and a calculation can end in one that is up to 0.1 eV per atom above the lowest, with another gap and another ranking of the magnetic orders.", "r²SCAN puts the filled 5f levels of plutonium too high and the empty ones too low, so the real gap may be much wider than r²SCAN's.", "The ground state's two gaps alone don't show whether spin–orbit coupling has inverted the bands.", "r²SCAN can choose the wrong magnetic order, or give one to a crystal that really has none."], "caution": "Some of these results are doubtful; see the notes after them.", "structure": {"cell": {"a": 5.873, "b": 10.19, "c": 3.548}, "sites": [["Ce", "4g", 0.0507, 0.328, 0], ["Pu", "2b", 0, 0, 0.5], ["N", "4g", 0.2542, 0.0341, 0], ["N", "4h", 0.1706, 0.8007, 0.5]], "relaxed_in": "r²SCAN", "starting_structure": "a calculated one from the Alexandria database"}, "values": {"curie_temperature_K": null}, "ground_state": {"method": "r²SCAN", "program": "dft", "energy_above_hull_meV_per_atom": 0, "magnetic_order": "ferromagnetic"}, "notes_on_the_results": {"notes": ["Because of the f moments of Pu, none of the figures below is given as a value.", "They are fitted to E = −Σ J e·e over pairs of unit vectors, so a positive J favours parallel spins. There are 5 couplings, out to 6.9 Å, which take in those of longer bonds. The model lacks a coupling between spins two steps apart along a row of neighbours, at 7.1 Å, which no order in a merely doubled cell can show. The fit misses the energies by 0.03 meV per spin, where those energies span 20 meV per spin. The spins are Pu 4.0 μB, by the orders' net moments. Spin–orbit coupling is left out, and the functional describes the f moments of Pu badly, so what follows may be far from the truth.", "The chief couplings in meV, each with the first atom's number of such neighbours: Pu–Pu −2.15 (2 at 3.55 Å), +2.70 (4 at 5.88 Å), +0.08 (2 at 5.88 Å), +1.15 (8 at 6.87 Å), +0.83 (4 at 6.87 Å).", "All of one atom's couplings add up to: Pu +19.2 meV.", "In the model this order is stable against every small turn, so no spiral, canting or other order lies lower. But the coupling that the model lacks, two steps along a row, can turn such an order into a spiral, and usually lowers the ordering temperature. So a spiral isn't ruled out for the crystal.", "In a classical Monte Carlo (UppASD) it orders at 60 K, against 74 K in mean field. The Curie–Weiss temperature is +74 K for these classical spins.", "Magnons, by UppASD's linear spin-wave theory without anisotropy: their band is 20 meV wide, and the stiffness D of ħω = Dq² is 63 meV Å², the geometric mean of three principal values that run from 26 to 130. That is an exchange stiffness A of 0.94 pJ/m.", "The remaining notes are on the crystal's structure and ground state.", "The ground state's moments on plutonium are the spins alone, without the orbital moments that spin–orbit coupling brings. The real moments on plutonium, and their order, may be quite different, or they may vanish.", "The gap depends on the magnetic order: on the k-points of the final runs in r²SCAN, an order with opposed spins at +7.3 meV per Pu has a gap about 0.3 eV wider than the given order's."]}, "run_times": {"this_property": ["r²SCAN single point, 12 runs (spin-polarised): from 34 s to 4.1 min (both of those: 28 atoms, 48 k-points) on 16 vCPUs, summing to 24 min.", "r²SCAN single point (14 atoms, 120 k-points, spin-polarised): 2.7 min on 4 vCPUs (Intel Xeon).", "UppASD, classical Heisenberg Monte Carlo temperature scan with the model's ground state and spin waves (2 spins and 20 couplings per cell, supercells of some thousands of spins): 14 s on 16 vCPUs (Intel Xeon).", "Together these used 6.6 vCPU-hours."]}}